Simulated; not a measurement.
{"formula": "La8Mg2In", "space_group": "C2/m", "property": "plasma frequency and Fermi velocity", "method": {"name": "r²SCAN", "program": "The DFT code and BoltzTraP2 26.3.1", "known_error": "In our tests on 28 metals, its plasma frequencies missed the measured ones by 13% in the median and were mostly too high, most of all in the magnets Fe and FeSn, at 1.7 and 2.6 times the measured."}, "notes": ["BoltzTraP2 interpolated the bands from 1214 irreducible k-points. The sums over the Fermi surface are at 300 K, without spin–orbit coupling. The plasma frequency is Drude's, unscreened. All electrons are taken to have one mean free path λ, which isn't calculated. Correlations that make electrons heavier are left out."], "structure": {"cell": {"a": 17.321, "b": 5.611, "c": 9.084, "beta": 121.07}, "sites": [["La", "4i", 0.0889, 0, 0.4423], ["La", "4i", 0.1817, 0, 0.9519], ["La", "4i", 0.3638, 0, 0.8156], ["La", "4i", 0.4278, 0, 0.2791], ["Mg", "4i", 0.2702, 0, 0.3876], ["In", "2a", 0, 0, 0]], "relaxed_in": "r²SCAN", "starting_structure": "a calculated one from the Alexandria database"}, "values": {"plasma_frequency_eV": 2.27, "rms_fermi_velocity_1e5_m_per_s": 2.53, "resistivity_times_mean_free_path_1e-16_ohm_m2": 26.0, "lowest_plasma_frequency_eV": 1.98, "highest_plasma_frequency_eV": 2.5, "resistivity_times_mean_free_path_along_best_axis_1e-16_ohm_m2": 21.9, "resistivity_times_mean_free_path_along_worst_axis_1e-16_ohm_m2": 32.7}, "ground_state": {"method": "r²SCAN", "program": "dft", "energy_above_hull_meV_per_atom": 35, "magnetic_order": "none"}, "notes_on_the_results": {"notes": ["The plasma frequency is 2.50 eV along b, 2.29 at 27° from [101] and 1.98 at 12° from [10−1], with a root mean square of 2.27. On their own k-mesh, these sums have 1.05 states per eV and atom at the Fermi level.", "The resistivity times λ is 21.9 × 10⁻¹⁶ Ω m² along b, 25.6 at 27° from [101] and 32.7 at 12° from [10−1], with a harmonic mean of 26.0."]}, "run_times": {"this_property": ["r²SCAN single point with band energies, 7 runs (11 atoms, 120 k-points): from 18 s (bands at 64 k-points) to 80 s (bands at 1,214 k-points) on 16 vCPUs (AMD EPYC), summing to 5.2 min.", "BoltzTraP2, band interpolation and Boltzmann transport, 4 runs (11 atoms): from 2 s (8 bands, 64 irreducible k-points) to 6 s (9 bands, 1,214 irreducible k-points) on 4 vCPUs (Intel Xeon), summing to 14 s.", "Together these used 84 vCPU-minutes."]}}